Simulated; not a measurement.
{"reaction": "AgCl(OH2) → AgCl + H2O", "what": "Loss of OH2 from aquachlorosilver as a neutral molecule, in the gas", "ligands": {"OH2": "aqua"}, "about": "Each species is calculated as one uncharged molecule in vacuum, in its lowest form found, whatever its form in a real solid, liquid or vapour. Molecules are chosen to fill series, and some have never been made.", "series": ["Loss of OH2 from MCl(OH2) as a neutral molecule, in the gas", "Loss of L from AgClL as a neutral molecule, in the gas"], "method": {"program": "Our DFT code, in Gaussian basis sets, with all electrons and scalar relativity (X2C).", "structures": "Shapes, conformers and spins were searched with the learned potential OrbMol-v2. The lowest few of each spin were then relaxed in PBE0-D3(BJ), which also gave the harmonic vibrations. That used x2c-TZVPPall on C and H, and the energies' basis on other atoms.", "energies": "Single points on those structures, each with a search for lower electronic states, in x2c-TZVPPall (quadruple zeta from K on) with added diffuse functions, and with no counterpoise correction. Open shells are unrestricted, and so is a singlet where that lowers it. Each species has the spin that is lowest in ωB97M-V, which is the main method. ωB97M(2) is a double hybrid. Its second-order term can fail badly for a partly filled d shell, above all in the first row.", "CCSD(T)": "On restricted Hartree–Fock orbitals, in x2c-TZVPPall, plus MP2's change on going to x2c-QZVPPall with added diffuse functions. Hf to Hg instead have cc-pwCVTZ-PP and cc-pwCVQZ-PP, with core potentials. The valence is correlated, with any shells just under it, and the rest is frozen. It isn't extrapolated to a complete basis.", "ωB97M-V in PySCF": "A repeat in a second code, PySCF, on the same structures, in def2-TZVPPD, which has core potentials beyond Kr and otherwise no relativity.", "thermal_terms": "An ideal gas at 1 bar, of rigid rotors with PBE0-D3(BJ)'s unscaled harmonic vibrations. The entropy of modes under about 100 cm⁻¹ is damped by Grimme's formula. Only one conformer counts, so entropies and free energies of floppy molecules are rough. All the methods share these terms, and the spin–orbit shift.", "charges_and_bond_orders": "Intrinsic charges and spin populations come from our DFT code's own form of intrinsic atomic orbitals, and bond orders are Wiberg–Mayer indices in similar orbitals.", "spin_orbit_coupling": "Its shift is that of self-consistent two-component PBE0, in a triple-zeta basis with spin–orbit core potentials on heavy atoms. A light degenerate radical has its first-order lowering instead, and a free F, Cl or Br atom has its hydride's shift plus that lowering (an atom's from our DFT code's built-in PBE atom)."}, "check_against_measurements": "This reaction counts as unchecked, as the check had too few cases like it. On 25 measured binding enthalpies of neutral ligands (mostly CO on transition metals, and amines and ethers on group 13), ωB97M-V is off by a mean of 13 kJ/mol (12%), and misses the marks that were set beforehand.", "check_of_the_search": "Of 139 random reactions that were searched again, with 2.5 times the effort and other random starts, 0 of 263 species and 2 of 32 saddles came out over 4 kJ/mol lower. The largest fall in a barrier was 41 kJ/mol (13%). The reaction enthalpies moved by a mean of 0.1 kJ/mol (0.04%). That leaves out 1 whose repeat hadn't ended.", "products_less_reactants": {"enthalpy_at_298_K_kJ_per_mol": {"ωB97M-V": 69.8, "PBE0-D3(BJ)": 71.5, "r²SCAN-D4": 82.6, "ωB97M(2)": 76.4, "CCSD(T)": 75.3, "ωB97M-V in PySCF": 71.7}, "agreement": "The 6 values agree on its sign. They span 13 kJ/mol, or 18% of ωB97M-V's.", "its_parts_kJ_per_mol": {"ωB97M-V electronic energy": 75.3, "spin–orbit shift": 0.2, "PBE0-D3(BJ) zero-point energy": -7.8, "heating to 298 K": 2.1}, "PBE0-D3(BJ)_entropy_at_298_K_J_per_mol_K": 120, "ωB97M-V_Gibbs_energy_at_1_bar_kJ_per_mol": {"298 K": 34, "500 K": 9, "700 K": -16}, "D3(BJ)_dispersion's_part_of_PBE0's_value_kJ_per_mol": 3.3}, "the_broken_bond_in_PBE0-D3(BJ)": {"ligand": "OH2", "distances_Å": {"Ag–O": 2.218}, "bond_order": 0.18, "relaxed_force_constant_N_per_m": 75, "ligand's_intrinsic_charge_e": 0.1, "ligand's_Bader_charge_e": 0.08, "electronic_energy_to_part_the_unrelaxed_fragments_kJ_per_mol": 78, "their_relaxation_afterwards_kJ_per_mol": {"the rest": 0, "the ligand": 0}}, "ceilings_on_the_rate": {"method": "A rough ceiling, as no path was searched: the equilibrium constant, times the rate at which the two products would rejoin if every collision of hard spheres 5 Å across did so, and at most kT/h. A barrier to rejoining, a change of spin or the need to line up makes the real rate lower, perhaps by powers of ten. It's the forward rate alone, in the high-pressure limit, so a small molecule at a reactor's pressure can be far slower, and a surface far faster. The rates aren't checked against measurements, and an error of 10 kJ/mol changes one 8-fold at 300 °C. The methods share their entropies, whose error can be tenfold too, and isn't in the spread.", "200 °C": {"log10_of_the_rate_per_s": {"ωB97M-V": 8.6, "PBE0-D3(BJ)": 8.4, "r²SCAN-D4": 7.2, "ωB97M(2)": 7.9, "CCSD(T)": 8.0}, "spread_across_methods_in_powers_of_ten": 1.4, "in_ωB97M-V": {"set_by": "the products' parting", "ΔH_kJ_per_mol": 68, "log10_of_the_prefactor_of_exp(−ΔH/RT)_per_s": 16.2}}, "300 °C": {"log10_of_the_rate_per_s": {"ωB97M-V": 10.0, "PBE0-D3(BJ)": 9.8, "r²SCAN-D4": 8.8, "ωB97M(2)": 9.4, "CCSD(T)": 9.5}, "spread_across_methods_in_powers_of_ten": 1.2, "in_ωB97M-V": {"set_by": "the products' parting", "ΔH_kJ_per_mol": 67, "log10_of_the_prefactor_of_exp(−ΔH/RT)_per_s": 16.1}}, "400 °C": {"log10_of_the_rate_per_s": {"ωB97M-V": 10.9, "PBE0-D3(BJ)": 10.7, "r²SCAN-D4": 9.9, "ωB97M(2)": 10.4, "CCSD(T)": 10.5}, "spread_across_methods_in_powers_of_ten": 1.0, "in_ωB97M-V": {"set_by": "the products' parting", "ΔH_kJ_per_mol": 66, "log10_of_the_prefactor_of_exp(−ΔH/RT)_per_s": 16.0}}}, "species": [{"species": "AgCl(OH2)", "name": "aquachlorosilver", "formula": "H2AgClO", "spin": "singlet", "starts_relaxed": {"by the learned potential": 40, "by DFT, until clearly higher": 3}, "in_PBE0-D3(BJ)": {"bonds_to_the_centre": [{"ligand": "Cl", "count": 1, "distances_Å": {"Ag–Cl": 2.271}, "bond_order": 0.61, "relaxed_force_constant_N_per_m": 183, "ligand's_intrinsic_charge_e": -0.64}, {"ligand": "OH2", "count": 1, "distances_Å": {"Ag–O": 2.218}, "bond_order": 0.18, "relaxed_force_constant_N_per_m": 75, "ligand's_intrinsic_charge_e": 0.1}], "angles_degrees": {"Cl–Ag–O": [179]}, "centre's_charge_e": {"intrinsic": 0.55, "Bader": 0.51}, "dipole_moment_D": 8.8, "highest_filled_level_eV": -6.98, "orbital_gap_eV": 5.11, "zero_point_energy_kJ_per_mol": 66.4, "entropy_at_298_K_J_per_mol_K": 315, "strongest_harmonic_infrared_bands_[cm⁻¹,km/mol]": [[362, 46], [372, 213], [1637, 85], [3846, 61], [3943, 141]], "atoms_Å": "Ag 0.000 0.000 0.000; Cl -0.854 0.645 -2.002; O 0.814 -0.615 1.969; H 0.188 -1.055 2.549; H 1.212 0.089 2.486"}}, {"species": "AgCl", "name": "silver monochloride", "formula": "AgCl", "spin": "singlet", "spins_tried": ["singlet", "triplet"], "starts_relaxed": {"by the learned potential": 14, "by DFT, until clearly higher": 2}, "in_PBE0-D3(BJ)": {"bonds_to_the_centre": [{"ligand": "Cl", "count": 1, "distances_Å": {"Ag–Cl": 2.289}, "bond_order": 0.68, "relaxed_force_constant_N_per_m": 175, "ligand's_intrinsic_charge_e": -0.62}], "centre's_charge_e": {"intrinsic": 0.62, "Bader": 0.56}, "dipole_moment_D": 5.67, "highest_filled_level_eV": -7.58, "orbital_gap_eV": 4.43, "zero_point_energy_kJ_per_mol": 2.0, "entropy_at_298_K_J_per_mol_K": 246, "strongest_harmonic_infrared_bands_[cm⁻¹,km/mol]": [[333, 19]], "atoms_Å": "Ag 0.000 0.000 0.000; Cl 0.054 0.846 2.126"}}, {"species": "H2O", "name": "water", "formula": "H2O", "smiles": "O", "spin": "singlet"}], "run_times": ["search over shapes, conformers and spins, with the learned potential OrbMol-v2, 3 runs (2 to 5 atoms): 13 to 28 s each on 4 vCPUs (AMD EPYC).", "PBE0-D3(BJ) relaxations and vibrations, in our DFT code, 3 runs (2 to 5 atoms): 7 to 166 s each on 4 vCPUs (AMD EPYC).", "single points in four functionals, with PBE0's charges and bond orders, in our DFT code, 3 runs (2 to 5 atoms): 13 to 54 s each on 4 vCPUs (AMD EPYC).", "PBE0 single points without and with spin–orbit coupling, in our DFT code, 3 runs (2 to 5 atoms): 3 to 8 s each on 4 vCPUs (AMD EPYC).", "CCSD(T) in a triple-zeta basis, and MP2 in a quadruple-zeta one, in our DFT code (5 atoms): 21 s on 8 vCPUs (AMD EPYC).", "CCSD(T) in a triple-zeta basis, and MP2 in a quadruple-zeta one, in our DFT code, 2 runs (2 to 3 atoms): 3 to 10 s each on 4 vCPUs (AMD EPYC).", "PBE0-D3(BJ) single points of the two unrelaxed fragments, in our DFT code (2 atoms): 10 s on 4 vCPUs (AMD EPYC)."]}